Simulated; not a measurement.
{"formula": "Ni7Si", "space_group": "Fm-3m", "property": "magnetic ground state among collinear orders", "method": {"name": "r²SCAN", "program": "dft", "known_error": "On metals of V to Ni other than oxides and halides in our tests, it told rightly whether a magnet has a net moment or is an antiferromagnet in 82 of 96, made strong magnets' net moments 14% too large on average, and gave moments to 13 of 22 that have no magnetic order. Its competing phases and elements may have used one too. Put on one zero, their energies agreed within 0.13 meV per atom in nine of ten, but about one magnetic run in fifty ended in another state."}, "notes": ["The moments are spins alone, and a site's is that within a sphere whose radius is about 0.4 of its atom's shortest bond.", "A label such as Ni1 counts that element's sites, in the structure's order.", "Moments that are too large can reverse the polarisation's sign, as they do in iron.", "In our tests r²SCAN made most magnetic metals' net moments too large, a few by over half. A weak moment can be several times too large, and even a large one may not be real."], "caution": "Some of these results are doubtful; see the notes after them.", "structure": {"cell": {"a": 6.95}, "sites": [["Ni", "4a", 0, 0, 0], ["Ni", "24d", 0, 0.25, 0.25], ["Si", "4b", 0.5, 0.5, 0.5]], "relaxed_in": "r²SCAN", "starting_structure": "a calculated one from the Alexandria database"}, "values": {"magnetic_order": "ferromagnetic", "kind_of_order_is_decided_in_this_method": true, "net_moment_μB_per_formula_unit": 3.71, "magnetisation_T": 0.51, "site_moments_μB": {"Ni1": 0.87, "Ni2": 0.54}, "spin_polarisation_at_fermi_level_percent": -64, "list_of_orders": [{"order": "parallel spins", "energy_meV_per_magnetic_atom": 0}, {"order": "spins opposed in 1/4 of the Ni1–Ni2 pairs at 2.46 Å and half of the Ni2–Ni2 pairs at 3.47 Å (0.2 to 0.7 μB on Ni)", "energy_meV_per_magnetic_atom": 32}, {"order": "spins opposed in 1/3 of the Ni1–Ni2 pairs at 2.46 Å and 1/3 of the Ni2–Ni2 pairs at 3.47 Å (0.2 to 0.7 μB on Ni)", "energy_meV_per_magnetic_atom": 42}]}, "ground_state": {"method": "r²SCAN", "program": "dft", "energy_above_hull_meV_per_atom": 20}, "notes_on_the_results": {"notes": ["By their coarse meshes of k-points, the list's energies can be several meV off.", "The polarisation is averaged over about 0.1 eV, and is negative since it favours the minority spin.", "This is the lowest state found from ten collinear starts. The list's distances and energies, per Ni, are from rougher runs with fewer k-points, on the structure relaxed from parallel spins. With the two compared states relaxed and with the full k-points, the best other state lies 32 meV per Ni higher. The list leaves out further states, from +44 up."]}}